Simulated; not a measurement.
{"formula": "Ca4TiN4", "space_group": "P-1", "property": "point defect", "of": {"defect": "interstitial N"}, "method": {"name": "HSE06 supercell at one k-point, with the atoms held where r²SCAN left them after a search in PBEsol, and corrected for its size", "program": "VASP 6.6.1, with our DFT code for the band gap and the permittivities, and pydefect 0.10.1 for the correction", "known_error": "This sort of defect wasn't checked systematically, but donors' levels deeper than 0.1 eV were 0.3 eV from measured ones on average, and anion vacancies' 0.5 eV."}, "notes": ["Charges from +3 to −3 were calculated, in a supercell of 54 atoms whose images lie 9.8 Å apart. There, at one mean-value k-point, away from Γ, VASP relaxed 25 defect structures with PBEsol, and then, with r²SCAN, the best at each charge that the defect held. A relaxation stops, often at its first step in the second functional, once it is predicted to gain under 4 meV more in the first or 8 meV in the second, and that gain is counted. One that runs out of steps may have up to 50 meV left. The size correction (after Kumagai and Oba) uses a static permittivity of 14.0 to 18.1 by axis.", "Each charge's spin was chosen at a k-point that splits degenerate levels, and in PBEsol unless another came close there, so a higher one may be the true one. Only its likeliest places were calculated, so a lower one may have been missed. Only the nearest neighbours are listed, so longer bonds may be left out.", "The remaining notes are on the crystal's structure and ground state.", "The gap in r²SCAN is typically 20 to 30% too narrow, by our tests."], "caution": "Some of these results are doubtful; see the notes after them.", "structure": {"cell": {"a": 5.972, "b": 6.009, "c": 8.957, "alpha": 71.69, "beta": 79.55, "gamma": 67.97}, "sites": [["Ca", "2i", 0.2287, 0.4204, 0.3231], ["Ca", "2i", 0.2358, 0.9543, 0.1063], ["Ca", "2i", 0.2611, 0.7703, 0.5189], ["Ca", "2i", 0.2706, 0.5191, 0.9274], ["Ti", "2i", 0.284, 0.1523, 0.7435], ["N", "2i", 0.0294, 0.2916, 0.8898], ["N", "2i", 0.1186, 0.1674, 0.5718], ["N", "2i", 0.482, 0.3649, 0.696], ["N", "2i", 0.487, 0.824, 0.8639]], "relaxed_in": "r²SCAN", "starting_structure": "a measured one from the Crystallography Open Database"}, "values": {"host_band_gap_eV": 2.48, "stable_charges": [1, 0, -1], "transition_levels": [{"charges": "+1/0", "above_valence_band_eV": 0.79, "below_conduction_band_eV": 1.69}, {"charges": "0/-1", "above_valence_band_eV": 1.76, "below_conduction_band_eV": 0.73}]}, "ground_state": {"method": "r²SCAN", "program": "our DFT code", "energy_above_hull_meV_per_atom": 0, "magnetic_order": "none"}, "notes_on_the_results": {"notes": ["VASP then ran HSE06 on seven of the defect's structures and on the perfect cell, with the atoms held. Those are the states that were stable in r²SCAN or might become so, and the hybrid hasn't tested any other charge. The valence-band top is the perfect cell's highest level, moved by r²SCAN's step from its k-point to the true top, and the gap of 2.5 eV is HSE06's by our DFT code.", "As the Fermi level rises through the gap, the defect's charge goes from +1 to 0, then −1. (+1/0) lies 0.79 eV above the valence-band top and 1.69 eV below the conduction-band bottom. (0/−1) lies 1.76 eV above the valence-band top and 0.73 eV below the conduction-band bottom.", "Counting from the valence-band top, the study from r²SCAN's energies, in the same gap, has (+2/+1) at 0.14 eV; (+1/0) at 0.80 eV; (0/−1) at 1.67 eV.", "At a charge of −1, it has 1 N at 1.50 Å. At a charge of 0, with one unpaired electron and 80% of the atoms' spin on two N, it has 1 N at 1.37 Å. At a charge of +1, with two unpaired electrons and 77% of the atoms' spin on two N, it has 1 N at 1.31 Å.", "At a charge of +2, HSE06 leaves a force of 2.8 eV/Å, net of any in the perfect cell, on an atom of a localised state that misses being stable by 0.12 eV, so that state might gain up to some tenths of an eV by relaxing.", "HSE06 often makes so wide a gap too narrow, by a few tenths of an eV or, in the widest, by over 2 eV, so levels may lie further from one edge or both than is given, and one just inside the true gap may be missed."]}, "run_times": {"this_property": ["Our DFT code, r²SCAN single point (18 atoms, 32 k-points): 10 s on 4 vCPUs (AMD EPYC).", "Our DFT code, HSE06 single point (18 atoms, 32 k-points): 2.0 min on 16 vCPUs (AMD EPYC).", "Our DFT code, r²SCAN single point with band energies (18 atoms, 75 k-points, bands at 4 k-points): 7 s on 16 vCPUs (AMD EPYC).", "Our DFT code, r²SCAN DFPT Γ-point phonons, permittivity and Born charges with their ground state (18 atoms, 60 k-points, further k-points of its own for the field's response): 84 s on 16 vCPUs (AMD EPYC).", "pydefect, finite-size charge corrections, 41 runs: 1 to 3 s each on 4 vCPUs, summing to 89 s.", "Its runs, timed or not, include those on the perfect crystal, and the semilocal search for the defect's structures."]}}